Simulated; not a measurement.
{"formula": "Rb6ICl5", "space_group": "C2/m", "property": "refractive index and optical absorption", "method": {"name": "r²SCAN+rVV10 by independent particles, moved to HSE06's gap, without excitons, local fields, phonons or spin–orbit coupling", "program": "dft", "known_error": "In our tests on 54 crystals with direct gaps over 1.2 eV, it missed the refractive index measured below the gap by 3% on average, while Abbe numbers were about a quarter too high, and absorption near the edge was often only half the measured."}, "notes": ["If p, d or f levels of I form a band edge, spin–orbit coupling mixes them, which can brighten a weak or forbidden transition, though not one that parity forbids.", "The onsets rest on HSE06's gap, which is too narrow in such halides, and leave out excitons, which lower a real edge and so take back part of that error. In our tests on five, that gap lay from 1.5 eV under the measured edge of absorption to 0.3 above it.", "The remaining notes are on the crystal's structure and ground state.", "The gap of a halide in r²SCAN+rVV10 is typically 25 to 35% too narrow, by our tests.", "With spin–orbit coupling a gap in r²SCAN+rVV10 is usually too narrow, so it needn't be nearer the real one than the gap without."], "caution": "Some of these results are doubtful; see the notes after them.", "structure": {"cell": {"a": 8.19, "b": 14.171, "c": 8.18, "beta": 109.61}, "sites": [["Rb", "4i", 0.2654, 0, 0.7405], ["Rb", "8j", 0.2367, 0.3236, 0.7408], ["I", "2a", 0, 0, 0], ["Cl", "2d", 0, 0.5, 0.5], ["Cl", "4g", 0, 0.3325, 0], ["Cl", "4h", 0, 0.1612, 0.5]], "relaxed_in": "r²SCAN+rVV10", "starting_structure": "a calculated one from the Alexandria database"}, "values": {"refractive_index_at_long_wavelengths": 1.58, "electronic_permittivity": 2.5, "refractive_index_at_589_nm": 1.6, "birefringence_at_long_wavelengths": 0.001, "birefringence_at_589_nm": 0.001, "abbe_number": 42, "onset_of_direct_absorption_at_1_per_μm_eV": 5.54, "onset_above_band_gap_eV": 0.07, "onset_of_direct_absorption_at_10_per_μm_eV": 6.56, "direct_absorption_at_589_nm_per_μm": 0, "efficiency_of_an_ideal_solar_cell_0.5_μm_thick_by_direct_absorption_percent": 0.0}, "ground_state": {"method": "r²SCAN+rVV10", "program": "dft", "energy_above_hull_meV_per_atom": 19, "magnetic_order": "none"}, "notes_on_the_results": {"notes": ["Every transition is moved up by 0.64 eV, which makes the least direct gap 5.46 eV, as in HSE06. That is also its band gap.", "The transition across r²SCAN+rVV10's least direct gap, at Γ, is weak: its Kane energy 2|p|²/m is 0.95 eV, as a mean over polarisations. The first transition at that point whose mean Kane energy is 1 eV or more lies 0.06 eV higher.", "The polarisations' onsets lie close together: their spread, from where one reaches 1 per μm to where all do, is 0.05 eV.", "Up to 12 eV, the mean ε₂, smoothed by 0.1 eV, has peaks of 2.9 at 7.9 eV, 2.9 at 8.7 eV, 3.0 at 9.8 eV and 2.9 at 11.1 eV.", "Spin–orbit coupling, which is left out, narrows the least direct gap by 0.25 eV, and may move the onsets by as much."]}, "run_times": {"this_property": ["HSE06 single point with band energies (12 atoms, 18 k-points, bands at 5 k-points): 21 s on 16 vCPUs (Intel Xeon).", "r²SCAN+rVV10 single point with independent-particle optics (12 atoms, 36 k-points, 129 bands, k·p interpolation between the k-points): 2.3 min on 4 vCPUs (Intel Xeon).", "r²SCAN+rVV10 single point with independent-particle optics (12 atoms, 36 k-points, 1 k-point for the optics, 41 empty bands): 48 s on 4 vCPUs (Intel Xeon).", "Together these used 18 vCPU-minutes."]}}